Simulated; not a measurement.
{"formula": "Y4ScSe4", "space_group": "I4/m", "property": "band gap", "method": {"name": "HSE06, without phonons or spin–orbit coupling", "program": "dft", "known_error": "In our tests HSE06 left no gap in two magnets that are measured to have one of about 1 eV or more."}, "notes": ["The calculation keeps the crystal's symmetry, so it could miss a gap that needs orbitals or charges to order, or atoms to pair."], "caution": "The crystal's structure or ground state is in some doubt; see the notes after the results.", "structure": {"cell": {"a": 8.813, "c": 5.739}, "sites": [["Y", "8h", 0.2127, 0.4048, 0], ["Sc", "2a", 0, 0, 0], ["Se", "8h", 0.0919, 0.7048, 0]], "relaxed_in": "r²SCAN", "starting_structure": "a calculated one from the Alexandria database"}, "values": {"band_gap_eV": 0.0, "sizes_of_the_largest_moments_within_atomic_spheres_μB": {"Sc": 0.32}}, "ground_state": {"method": "r²SCAN", "program": "dft", "energy_above_hull_meV_per_atom": 78, "band_gap_eV": 0.0, "magnetic_order": "antiferromagnetic"}, "notes_on_the_results": {"notes": ["The remaining notes are on the crystal's structure and ground state.", "DFT often gives a metal weak moments that the real one lacks, so this one's may not be real."]}, "run_times": {"this_property": ["HSE06 single point with band energies (18 atoms, 50 k-points, bands at 10 k-points, spin-polarised): 1.8 min on 32 vCPUs (AMD EPYC)."]}}